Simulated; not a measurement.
{"material": "amorphous SiO₂/largely crystalline HfO₂ with an oxide layer of La, at 10.9×10¹⁴ cations/cm²", "family": "thinner and thicker dipole layers between amorphous silica and largely crystalline hafnia", "design": {"dopant": "La", "codopant": null, "share": 50, "cations": 12}, "added_cations_1e14_per_cm2": {"La": 10.88}, "method": "Learned potentials made this structure. NEP89 quenched the two films, and PET-MAD relaxed them, and then, with every mass set to 25 u, melted the middle of the stack at 5000 K, held it at 3200 K for 4.5 ps, cooled it to 1400 K in 9 ps and then to 100 K, and relaxed it. r²SCAN at 500 eV (PAW, Γ point, dipole correction) then relaxed it for up to 12 steps, towards 0.12 eV/Å. Atoms tagged 0 stayed where the potentials put them, and those tagged 2 moved as one body. The undoped stacks' and crystalline oxides' values were calculated beforehand in the DFT code, with the same PAW files. A threshold shift is the vacuum step of a blank, which is the same stack with a layer of HfO₂, less this stack's. The blank's layer has as many cations as this one. What HSE06 adds to the blank is taken from a blank with eight. No cell was tested for whether bonds still join the silica to the hafnia.", "check_against_measurements": "At this dose the method failed its check. With La, Al and Y, mean shifts from the blank were 0.37 V off, where predicting no shift gives 0.29, though the three came out in the measured order. From the stack with no layer, which wasn't the check's zero, they were 0.20 V off. The measured values were interpolated or scaled from other doses, and the other elements and quantities are unchecked at this one. Measured with La alone, in other stacks: −55 mV for each 10¹⁴/cm² (Suarez-Segovia et al., IEEE Electron Device Letters), and −0.35 V from a cap of unknown dose (Sato et al., VLSI Symposium 2008).", "limits": "There is no silicon channel, gate metal or fixed charge, and the layer was put at the interface by hand. The potentials have no explicit long-range electrostatics. PET-MAD's energies favour large dipoles more than r²SCAN's do, so it probably exaggerates differences between layers. The slab's free faces can set its gap. The melt's height is fixed by an assumed volume for each oxide, which the added thickness mostly repeats.", "note": "This is one small glass. Its step scatters from glass to glass by 0.6 to 1.2 V, depending on the layer, so only the mean of many is a prediction. A state's shares are as the DFT code divides it among the atoms, and another division would give other shares.", "zero_of_the_shifts": "The blank only adds HfO₂ to HfO₂, which should shift nothing, yet its vacuum step lies 0.41 ± 0.05 V from that of the stack with no layer, for an unknown cause. So the zero of these shifts is unsure by about that much, and those from the blank were mostly more negative than the measured ones.", "threshold_shift_of_all_cells_V": {"mean": -0.911, "standard_error": 0.063, "cells": 128, "mean_from_the_stack_with_no_layer": -0.501}, "r2SCAN": {"vacuum_step_hafnia_less_silica_eV": -1.311, "slab_gap_eV": 4.039, "highest_filled_state_shares": {"Si": 0.0, "O": 0.94, "Hf": 0.05, "La": 0.02}, "lowest_empty_state_shares": {"Si": 0.0, "O": 0.41, "Hf": 0.34, "La": 0.25}, "threshold_shift_V": -0.273, "largest_force_left_eV_per_angstrom": 0.089, "dopants": {"La": {"effective_coordination_number": 5.33, "oxygen_bond_angstrom": 2.423, "share_of_its_oxygens_on_Si": 0.24, "share_of_its_oxygens_on_Hf": 0.76}}, "Si_O_Si_bridges": 42, "oxygens_on_one_Si": 12, "O_O_bonds": 0}, "structure_from_the_learned_potentials": {"cell_angstrom": [10.5, 10.5, 31.0], "elements": "Si Si O O O O O Si O O Si O O O Si O O O Si O O Si Si O O O O Si O O O O Si O Si O Si O Si O O O O O Si O Si Si Si O O Si Si O O O O O O Si O O O O O Si O Si Si O Si O O O O Hf O Hf Hf Hf O O O O O O Hf Hf Hf O O O Hf Hf Hf O O O O O Hf O O O O Hf Hf O O Hf O Hf O O O Hf Hf O O O Hf Hf O O Hf O Hf Hf O Hf O Hf O O O O O O O O O O O O O O La O O La O O O La O O O La La O O O La La O La La La La O O La O O", "tags": "000111010100000011001001000110110001111011011111100000000101101100010110222122122112112112122112112122221111222212121212121111222122111111112222111111111111111111111111111111", "positions_angstrom": [[7.484, 8.54, 6.228], [7.099, 0.85, 6.216], [1.597, 6.34, 5.885], [5.83, 1.093, 12.121], [10.282, 5.261, 12.722], [8.334, 0.59, 11.524], [4.735, 9.194, 8.894], [2.698, 8.994, 11.947], [6.748, 2.186, 5.35], [0.351, 0.61, 11.027], [2.865, 2.581, 6.353], [6.34, 3.605, 7.461], [8.898, 7.745, 6.274], [1.711, 3.65, 5.916], [1.023, 4.974, 6.527], [5.766, 0.5, 7.116], [6.716, 9.117, 11.922], [7.963, 4.542, 11.969], [5.43, 6.338, 5.991], [4.28, 2.982, 5.713], [6.584, 0.217, 9.69], [6.027, 9.98, 8.366], [9.657, 0.68, 8.046], [9.928, 2.936, 11.447], [5.428, 6.012, 7.607], [2.886, 7.628, 7.842], [1.308, 4.886, 8.129], [6.809, 5.497, 11.259], [1.617, 6.351, 10.352], [9.919, 5.189, 6.335], [7.844, 7.348, 13.512], [9.412, 1.022, 15.751], [6.574, 5.019, 8.243], [10.076, 2.051, 8.841], [5.82, 3.424, 5.92], [1.716, 2.781, 10.246], [6.805, 0.106, 11.265], [3.756, 2.514, 12.821], [7.957, 7.989, 12.047], [6.456, 7.503, 5.562], [3.968, 1.576, 10.279], [9.871, 5.072, 10.024], [7.07, 8.876, 7.776], [3.564, 7.746, 12.535], [9.55, 4.519, 11.497], [6.5, 4.813, 9.827], [8.698, 0.795, 17.249], [4.196, 1.295, 11.842], [9.534, 10.174, 10.816], [3.097, 2.569, 7.952], [2.08, 8.963, 5.756], [1.762, 10.338, 6.587], [2.645, 7.499, 6.238], [8.332, 1.097, 7.236], [2.472, 10.2, 8.03], [7.482, 9.965, 5.416], [10.321, 6.966, 8.286], [2.605, 8.917, 10.309], [4.007, 6.961, 5.548], [0.597, 5.872, 9.248], [3.516, 10.413, 12.324], [2.395, 1.121, 5.832], [9.379, 10.054, 9.207], [3.85, 4.199, 9.993], [0.201, 0.15, 6.916], [9.241, 6.435, 7.165], [7.943, 5.784, 7.856], [0.27, 2.124, 10.334], [3.154, 8.936, 8.764], [1.385, 9.1, 12.873], [3.198, 2.845, 9.53], [5.884, 4.93, 5.264], [5.634, 4.191, 23.72], [5.636, 7.691, 23.713], [8.161, 0.698, 23.914], [1.551, 6.064, 19.228], [8.158, 7.696, 23.911], [4.377, 0.691, 25.297], [6.6, 4.517, 16.712], [9.627, 4.194, 25.309], [2.907, 7.688, 23.904], [3.932, 4.304, 20.842], [1.026, 8.005, 19.44], [0.386, 0.704, 23.716], [3.769, 7.652, 16.211], [10.11, 5.821, 19.834], [4.378, 4.189, 25.303], [2.687, 2.783, 20.148], [4.267, 8.153, 18.069], [5.667, 2.443, 25.677], [1.578, 9.542, 22.102], [0.383, 4.191, 23.726], [9.627, 7.694, 25.298], [9.256, 5.186, 14.494], [0.028, 4.476, 21.614], [3.228, 2.437, 25.732], [3.498, 6.669, 19.253], [1.894, 2.433, 22.087], [0.419, 9.446, 25.66], [5.201, 2.897, 15.651], [1.795, 9.442, 24.193], [0.385, 7.69, 23.715], [2.911, 0.694, 23.907], [3.228, 9.439, 25.718], [9.696, 6.787, 15.506], [0.623, 0.788, 21.624], [8.31, 1.716, 20.444], [4.906, 8.653, 20.406], [8.477, 5.949, 25.731], [9.63, 0.695, 25.301], [5.638, 0.701, 23.718], [1.791, 2.441, 24.206], [7.916, 3.881, 15.346], [5.667, 9.442, 25.665], [2.804, 2.672, 18.105], [7.043, 5.944, 24.202], [3.497, 3.223, 14.666], [8.159, 4.194, 23.923], [4.536, 1.857, 20.184], [3.229, 5.944, 25.729], [8.102, 5.698, 19.889], [7.046, 9.446, 24.201], [6.806, 9.539, 22.036], [1.18, 4.06, 19.815], [6.863, 9.112, 20.045], [6.786, 2.278, 21.789], [4.376, 7.689, 25.292], [1.791, 5.938, 24.205], [8.48, 9.445, 25.729], [5.812, 3.599, 20.464], [0.418, 5.946, 25.677], [7.043, 2.445, 24.208], [2.123, 2.024, 15.393], [9.83, 2.512, 21.554], [6.832, 0.549, 19.59], [9.498, 10.445, 20.795], [1.54, 5.93, 21.911], [6.266, 5.585, 20.866], [8.983, 5.672, 21.94], [1.677, 0.968, 19.943], [8.479, 2.444, 25.736], [5.667, 5.943, 25.669], [0.419, 2.441, 25.68], [2.908, 4.19, 23.92], [9.34, 8.759, 11.579], [6.577, 9.626, 15.008], [4.691, 0.178, 21.716], [8.245, 7.731, 20.06], [0.256, 4.284, 15.257], [0.711, 3.278, 17.197], [5.714, 3.631, 18.401], [7.607, 6.89, 10.92], [8.936, 9.736, 17.651], [7.891, 7.958, 16.462], [5.55, 5.735, 12.216], [6.218, 8.468, 18.106], [3.449, 9.922, 18.115], [4.842, 1.428, 17.83], [0.983, 9.903, 18.273], [9.426, 1.702, 18.402], [7.921, 3.642, 19.89], [1.14, 9.232, 16.01], [5.375, 7.6, 14.092], [10.173, 7.91, 21.459], [3.072, 5.08, 14.291], [0.908, 0.198, 14.449], [7.117, 1.259, 14.673], [3.148, 5.439, 11.714], [4.226, 6.555, 21.503], [1.451, 5.601, 17.368], [7.763, 5.686, 17.87], [1.672, 6.857, 15.419], [6.17, 6.163, 15.753], [7.158, 1.258, 16.94]]}, "structure_after_r2SCAN": {"cell_angstrom": [10.5, 10.5, 31.0], "elements": "Si Si O O O O O Si O O Si O O O Si O O O Si O O Si Si O O O O Si O O O O Si O Si O Si O Si O O O O O Si O Si Si Si O O Si Si O O O O O O Si O O O O O Si O Si Si O Si O O O O Hf O Hf Hf Hf O O O O O O Hf Hf Hf O O O Hf Hf Hf O O O O O Hf O O O O Hf Hf O O Hf O Hf O O O Hf Hf O O O Hf Hf O O Hf O Hf Hf O Hf O Hf O O O O O O O O O O O O O O La O O La O O O La O O O La La O O O La La O La La La La O O La O O", "tags": "000111010100000011001001000110110001111011011111100000000101101100010110222122122112112112122112112122221111222212121212121111222122111111112222111111111111111111111111111111", "positions_angstrom": [[7.484, 8.54, 6.228], [7.099, 0.85, 6.216], [1.597, 6.34, 5.885], [5.918, 0.977, 12.065], [10.313, 5.416, 12.439], [8.443, 0.551, 11.489], [4.735, 9.194, 8.894], [2.75, 9.15, 11.899], [6.748, 2.186, 5.35], [0.458, 0.61, 10.969], [2.865, 2.581, 6.353], [6.34, 3.605, 7.461], [8.898, 7.745, 6.274], [1.711, 3.65, 5.916], [1.023, 4.974, 6.527], [5.766, 0.5, 7.116], [6.895, 8.984, 11.697], [7.991, 4.39, 11.839], [5.43, 6.338, 5.991], [4.28, 2.982, 5.713], [6.644, 0.226, 9.651], [6.027, 9.98, 8.366], [9.657, 0.68, 8.046], [10.055, 2.908, 11.485], [5.428, 6.012, 7.607], [2.886, 7.628, 7.842], [1.308, 4.886, 8.129], [6.939, 5.482, 11.19], [1.566, 6.376, 10.346], [9.919, 5.189, 6.335], [8.135, 7.34, 13.355], [9.845, 1.567, 15.189], [6.574, 5.019, 8.243], [10.076, 2.051, 8.841], [5.82, 3.424, 5.92], [1.805, 2.752, 10.242], [6.926, 0.034, 11.207], [4.056, 2.692, 12.722], [8.191, 7.918, 11.866], [6.456, 7.503, 5.562], [4.157, 1.71, 10.206], [9.89, 4.908, 9.88], [7.07, 8.876, 7.776], [3.704, 7.986, 12.497], [9.576, 4.472, 11.393], [6.486, 4.792, 9.808], [9.221, 1.4, 16.724], [4.348, 1.423, 11.769], [9.656, 10.161, 10.768], [3.097, 2.569, 7.952], [2.08, 8.963, 5.756], [1.762, 10.338, 6.587], [2.645, 7.499, 6.238], [8.332, 1.097, 7.236], [2.472, 10.2, 8.03], [7.482, 9.965, 5.416], [10.321, 6.966, 8.286], [2.61, 8.942, 10.292], [4.007, 6.961, 5.548], [0.584, 5.853, 9.235], [3.424, 10.662, 12.229], [2.395, 1.121, 5.832], [9.423, 10.036, 9.175], [3.85, 4.316, 9.872], [0.201, 0.15, 6.916], [9.241, 6.435, 7.165], [7.943, 5.784, 7.856], [0.346, 2.134, 10.295], [3.154, 8.936, 8.764], [1.448, 9.169, 12.82], [3.264, 2.911, 9.499], [5.884, 4.93, 5.264], [6.253, 4.823, 23.131], [6.256, 8.324, 23.124], [8.781, 1.33, 23.325], [2.137, 6.738, 18.742], [8.778, 8.328, 23.322], [4.997, 1.323, 24.708], [7.038, 5.005, 16.394], [10.247, 4.826, 24.72], [3.527, 8.32, 23.315], [4.564, 4.932, 20.386], [1.583, 8.663, 18.926], [1.006, 1.336, 23.127], [4.197, 8.35, 15.742], [10.672, 6.444, 19.304], [4.998, 4.822, 24.714], [3.353, 3.475, 19.589], [4.76, 8.793, 17.596], [6.287, 3.076, 25.088], [2.365, 10.25, 21.506], [1.002, 4.824, 23.137], [10.247, 8.327, 24.709], [9.6, 5.748, 14.268], [0.61, 5.133, 21.057], [3.847, 3.069, 25.143], [4.092, 7.268, 18.772], [2.578, 3.03, 21.526], [1.038, 10.078, 25.071], [5.699, 3.319, 15.324], [2.415, 10.074, 23.604], [1.005, 8.322, 23.127], [3.531, 1.327, 23.318], [3.848, 10.072, 25.129], [10.163, 7.457, 15.115], [1.288, 1.448, 21.033], [8.951, 2.348, 19.934], [5.449, 9.287, 19.904], [9.097, 6.582, 25.142], [10.25, 1.328, 24.712], [6.258, 1.334, 23.129], [2.411, 3.074, 23.617], [8.328, 4.394, 15.012], [6.286, 10.075, 25.076], [3.534, 3.423, 17.575], [7.663, 6.576, 23.614], [3.905, 3.598, 14.514], [8.778, 4.827, 23.334], [5.131, 2.436, 19.841], [3.848, 6.576, 25.14], [8.669, 6.329, 19.356], [7.666, 10.078, 23.612], [7.413, 10.147, 21.486], [1.797, 4.719, 19.309], [7.414, 9.781, 19.53], [7.534, 2.944, 21.354], [4.996, 8.321, 24.704], [2.41, 6.571, 23.616], [9.1, 10.077, 25.14], [6.448, 4.201, 20.118], [1.037, 6.578, 25.088], [7.663, 3.078, 23.619], [2.429, 2.487, 15.161], [10.505, 3.146, 20.994], [7.453, 1.224, 19.09], [10.163, 11.066, 20.241], [2.147, 6.57, 21.348], [6.896, 6.203, 20.428], [9.584, 6.365, 21.414], [2.241, 1.723, 19.312], [9.099, 3.076, 25.148], [6.286, 6.575, 25.08], [1.039, 3.073, 25.091], [3.527, 4.823, 23.331], [9.544, 8.716, 11.445], [7.173, 10.096, 14.524], [5.024, 0.672, 21.238], [8.77, 8.368, 19.445], [0.694, 4.954, 14.972], [1.252, 3.94, 16.847], [6.304, 4.153, 18.091], [7.886, 6.763, 10.79], [9.464, 10.362, 17.179], [8.384, 8.605, 16.036], [5.731, 5.912, 12.126], [6.67, 9.249, 17.585], [3.956, 10.553, 17.678], [5.496, 1.915, 17.472], [1.493, 10.586, 17.755], [9.997, 2.327, 17.834], [8.557, 4.27, 19.408], [1.6, 9.866, 15.572], [5.65, 7.928, 13.91], [10.7, 8.554, 20.882], [3.426, 5.392, 14.011], [1.269, 0.764, 13.972], [7.554, 1.802, 14.18], [3.339, 5.67, 11.567], [4.821, 7.162, 21.002], [2.021, 6.281, 16.908], [8.311, 6.245, 17.365], [2.022, 7.522, 14.916], [6.382, 6.624, 15.59], [7.682, 1.842, 16.467]]}, "run_times": ["melt and quench of 2 cells with the learned potential PET-MAD, 64 runs (174 atoms): 2,395 to 6,739 s each on 4 vCPUs (AMD EPYC, Intel Xeon).", "r²SCAN relaxation, 128 runs (174 atoms): 139 to 1,175 s each on 16 vCPUs (AMD EPYC, Intel Xeon).", "HSE06 single point, 4 runs (174 atoms): 492 to 1,382 s each on 16 vCPUs (AMD EPYC, Intel Xeon)."]}